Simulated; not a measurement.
{"series": "Core levels after a step on amorphous Ta₂O₅ with 4.7 OH per nm²: AlMe₃ monomer loses one Me after another, the first as it arrives from the gas", "what_changes": "the number of ligands already lost", "about": "These values are gathered from the members' own records, and the series may have further members that aren't given here. A pair of members is compared in the methods that have both. The methods disagree on it if two put it in opposite orders, each by more than any stated margin, and it's otherwise too close to tell if one is within that margin. Signs are counted likewise. A percentage is null where the mean size is within the margin. Agreement between methods doesn't show that they're right.", "quantities": [{"quantity": "Al 2p3/2 binding energy from the clean face's vacuum level, in eV", "methods_and_checks": ["Plane-wave PAW DFT in VASP 6.6.1, as the difference of total energies with and without a core hole, corrected on a surface for the hole's periodic images. Each functional takes the same structure, which r²SCAN+rVV10 in our DFT code relaxed, mostly from a learned potential's proposal. Each element's binding energies are tied to one measured line, so the functionals' agreement on their size shows little, and it's their changes between members that test them. The runs have a frozen core, and on our test molecules r²SCAN's 2p shifts of Al, Si, P and S were on average 6 to 7% larger than all-electron PySCF's, by up to 0.6 eV, and some metals' were off by as large a share or more. A small shift whose initial- and final-state parts nearly cancel can be off by a larger one. A member with unlike atoms of an element gives the sort that its note names. Unless the quantity names an element, that atom can be of another element from one member to the next, as the one that binds comes first. Outside metals each face has its own zero, its vacuum level, so a change of binding energy between faces includes that of their potentials, and spectra wouldn't show it as it stands. Members can differ in their site and coverage, and their own records have the known errors."], "members": [{"member": "0", "note": "2p3/2 of Al in C2H6Al, bonded to 2 C, and to 2 O of the surface; its sort is unchecked against measurements", "r²SCAN": 77.18, "HSE06": 77.15, "PBEsol": 77.08}, {"member": "1", "note": "2p3/2 of Al in CH3Al, bonded to C, and to 3 O of the surface; its sort is unchecked against measurements", "r²SCAN": 78.5, "HSE06": 78.48, "PBEsol": 78.33}], "agreement": {"margin": 0.1, "all methods": {"on_each_member's_sign": {"agree": 2, "disagree": 0}, "on_each_pair's_order": {"agree": 1, "disagree": 0}}, "HSE06 against r²SCAN": {"on_each_member's_sign": {"agree": 2, "disagree": 0}, "on_each_pair's_order": {"agree": 1, "disagree": 0}, "mean_difference": -0.025, "mean_absolute_difference_as_percent_of_the_mean_size": 0.0, "mean_absolute_difference_in_changes_between_members_as_percent_of_their_mean_size": 0.8}, "PBEsol against r²SCAN": {"on_each_member's_sign": {"agree": 2, "disagree": 0}, "on_each_pair's_order": {"agree": 1, "disagree": 0}, "mean_difference": -0.135, "mean_absolute_difference_as_percent_of_the_mean_size": 0.2, "mean_absolute_difference_in_changes_between_members_as_percent_of_their_mean_size": 5.3}}}, {"quantity": "C 1s binding energy from the clean face's vacuum level, in eV", "methods_and_checks": ["Plane-wave PAW DFT in VASP 6.6.1, as the difference of total energies with and without a core hole, corrected on a surface for the hole's periodic images. Each functional takes the same structure, which r²SCAN+rVV10 in our DFT code relaxed, mostly from a learned potential's proposal. Each element's binding energies are tied to one measured line, so the functionals' agreement on their size shows little, and it's their changes between members that test them. The runs have a frozen core, and on our test molecules r²SCAN's 2p shifts of Al, Si, P and S were on average 6 to 7% larger than all-electron PySCF's, by up to 0.6 eV, and some metals' were off by as large a share or more. A small shift whose initial- and final-state parts nearly cancel can be off by a larger one. A member with unlike atoms of an element gives the sort that its note names. Unless the quantity names an element, that atom can be of another element from one member to the next, as the one that binds comes first. Outside metals each face has its own zero, its vacuum level, so a change of binding energy between faces includes that of their potentials, and spectra wouldn't show it as it stands. Members can differ in their site and coverage, and their own records have the known errors."], "members": [{"member": "0", "note": "1s of C in C2H6Al, bonded to 3 H and Al; its sort is unchecked against measurements", "r²SCAN": 287.4, "HSE06": 287.45, "PBEsol": 287.49}, {"member": "1", "note": "1s of C in CH3Al, bonded to 3 H and Al; its sort is unchecked against measurements", "r²SCAN": 288.2, "HSE06": 288.26, "PBEsol": 288.27}], "agreement": {"margin": 0.1, "all methods": {"on_each_member's_sign": {"agree": 2, "disagree": 0}, "on_each_pair's_order": {"agree": 1, "disagree": 0}}, "HSE06 against r²SCAN": {"on_each_member's_sign": {"agree": 2, "disagree": 0}, "on_each_pair's_order": {"agree": 1, "disagree": 0}, "mean_difference": 0.055, "mean_absolute_difference_as_percent_of_the_mean_size": 0.0, "mean_absolute_difference_in_changes_between_members_as_percent_of_their_mean_size": 1.2}, "PBEsol against r²SCAN": {"on_each_member's_sign": {"agree": 2, "disagree": 0}, "on_each_pair's_order": {"agree": 1, "disagree": 0}, "mean_difference": 0.08, "mean_absolute_difference_as_percent_of_the_mean_size": 0.0, "mean_absolute_difference_in_changes_between_members_as_percent_of_their_mean_size": 2.5}}}, {"quantity": "shift from the substrate's own line, of a surface atom that the species has changed, in eV", "methods_and_checks": ["Plane-wave PAW DFT in VASP 6.6.1, as the difference of total energies with and without a core hole, corrected on a surface for the hole's periodic images. Each functional takes the same structure, which r²SCAN+rVV10 in our DFT code relaxed, mostly from a learned potential's proposal. Each element's binding energies are tied to one measured line, so the functionals' agreement on their size shows little, and it's their changes between members that test them. The runs have a frozen core, and on our test molecules r²SCAN's 2p shifts of Al, Si, P and S were on average 6 to 7% larger than all-electron PySCF's, by up to 0.6 eV, and some metals' were off by as large a share or more. A small shift whose initial- and final-state parts nearly cancel can be off by a larger one. A member with unlike atoms of an element gives the sort that its note names. Unless the quantity names an element, that atom can be of another element from one member to the next, as the one that binds comes first. Outside metals each face has its own zero, its vacuum level, so a change of binding energy between faces includes that of their potentials, and spectra wouldn't show it as it stands. Members can differ in their site and coverage, and their own records have the known errors."], "members": [{"member": "0", "note": "1s of surface O bonded to Ta, and to Al of the species; its sort is unchecked against measurements", "r²SCAN": -0.59, "HSE06": -0.69, "PBEsol": -0.63}, {"member": "1", "note": "1s of surface O bonded to Ta, and to Al of the species; its sort is unchecked against measurements", "r²SCAN": -0.58, "HSE06": -0.65, "PBEsol": -0.59}], "agreement": {"margin": 0.1, "all methods": {"on_each_member's_sign": {"agree": 2, "disagree": 0}, "on_each_pair's_order": {"agree": 0, "disagree": 0, "too_close_to_tell": 1}}, "HSE06 against r²SCAN": {"on_each_member's_sign": {"agree": 2, "disagree": 0}, "on_each_pair's_order": {"agree": 0, "disagree": 0, "too_close_to_tell": 1}, "mean_difference": -0.085, "mean_absolute_difference_as_percent_of_the_mean_size": 14.5, "mean_absolute_difference_in_changes_between_members_as_percent_of_their_mean_size": null}, "PBEsol against r²SCAN": {"on_each_member's_sign": {"agree": 2, "disagree": 0}, "on_each_pair's_order": {"agree": 0, "disagree": 0, "too_close_to_tell": 1}, "mean_difference": -0.025, "mean_absolute_difference_as_percent_of_the_mean_size": 4.3, "mean_absolute_difference_in_changes_between_members_as_percent_of_their_mean_size": null}}}]}